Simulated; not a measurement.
{"formula": "Ti3Ta3Ir2", "space_group": "R32", "property": "Bader charges", "method": {"name": "r²SCAN, with Bader's analysis of the density", "program": "our DFT code", "known_error": "In our tests on over 100 crystals, our DFT code's and VASP's mean charges of an element differed by 0.01 e in the median, and by about 0.3 e at most, in perchlorates, where our DFT code's match a calculation with all the electrons."}, "notes": ["A Bader charge is not an oxidation state: in a salt it's usually smaller, and in an alloy it also counts how the atoms share the space.", "Our own script averages the atoms' charges, and gives any maximum of the density on a bond between two like atoms of a non-metal or metalloid to those atoms.", "Electrons between the atoms, as in an electride, count as an atom's unless the density has a maximum there.", "The values leave out spin–orbit coupling."], "structure": {"cell": {"a": 7.146, "c": 8.788}, "sites": [["Ti", "9d", 0.2471, 0, 0], ["Ta", "9e", 0.7464, 0, 0.5], ["Ir", "6c", 0, 0, 0.2528]], "relaxed_in": "r²SCAN", "starting_structure": "a calculated one from the Open Quantum Materials Database"}, "values": {"mean_charges_e": {"Ti": 1.2, "Ta": 0.5, "Ir": -2.54}, "mean_basin_volumes_Å3": {"Ti": 10.2, "Ta": 16.4, "Ir": 24.9}}, "ground_state": {"method": "r²SCAN", "program": "our DFT code", "energy_above_hull_meV_per_atom": 0, "magnetic_order": "none"}, "run_times": {"this_property": ["Our DFT code, r²SCAN single point with Bader charges (8 atoms, 686 k-points): 48 s on 4 vCPUs (AMD EPYC)."]}}